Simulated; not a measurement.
{"formula": "Sc4Nb2Sn3C3", "space_group": "C2/c", "property": "plasma frequency and Fermi velocity", "method": {"name": "r²SCAN", "program": "The DFT code and BoltzTraP2 26.3.1", "known_error": "In our tests on 28 metals, its plasma frequencies missed the measured ones by 13% in the median and were mostly too high, most of all in the magnets Fe and FeSn, at 1.7 and 2.6 times the measured."}, "notes": ["BoltzTraP2 interpolated the bands from 3383 irreducible k-points. The sums over the Fermi surface are at 300 K, without spin–orbit coupling. The plasma frequency is Drude's, unscreened. All electrons are taken to have one mean free path λ, which isn't calculated. Correlations that make electrons heavier are left out."], "structure": {"cell": {"a": 9.946, "b": 5.759, "c": 14.757, "beta": 103.16}, "sites": [["Sc", "8f", 0.1122, 0.0754, 0.0856], ["Sc", "8f", 0.2174, 0.0877, 0.4143], ["Nb", "8f", 0.0608, 0.4135, 0.9239], ["Sn", "4e", 0, 0.8966, 0.25], ["Sn", "8f", 0.1567, 0.4268, 0.2484], ["C", "4c", 0.25, 0.25, 0], ["C", "8f", 0.0792, 0.262, 0.4999]], "relaxed_in": "r²SCAN", "starting_structure": "a calculated one from the Open Quantum Materials Database"}, "values": {"plasma_frequency_eV": 3.34, "rms_fermi_velocity_1e5_m_per_s": 4.53, "resistivity_times_mean_free_path_1e-16_ohm_m2": 21.9, "lowest_plasma_frequency_eV": 2.03, "highest_plasma_frequency_eV": 3.84, "resistivity_times_mean_free_path_along_best_axis_1e-16_ohm_m2": 17.3, "resistivity_times_mean_free_path_along_worst_axis_1e-16_ohm_m2": 44.1}, "ground_state": {"method": "r²SCAN", "program": "dft", "energy_above_hull_meV_per_atom": 0, "magnetic_order": "none"}, "notes_on_the_results": {"notes": ["The plasma frequency is 3.84 eV along a, 3.82 along b and 2.03 normal to the ab plane, with a root mean square of 3.34. On their own k-mesh, these sums have 0.36 states per eV and atom at the Fermi level.", "The resistivity times λ is 17.3 × 10⁻¹⁶ Ω m² along b, 17.6 along a and 44.1 normal to the ab plane, with a harmonic mean of 21.9."]}, "run_times": {"this_property": ["r²SCAN single point with band energies, 13 runs (24 atoms, 120 k-points): from 36 s (bands at 57 k-points) to 3.0 min (bands at 846 k-points) on 16 vCPUs, summing to 19 min.", "BoltzTraP2, band interpolation and Boltzmann transport, 4 runs (24 atoms, 7 bands): from 3 s (57 irreducible k-points) to 7 s (1,116 irreducible k-points) on 4 vCPUs (AMD EPYC), summing to 17 s.", "BoltzTraP2, band interpolation and Boltzmann transport (24 atoms, 7 bands, 3,383 irreducible k-points): 24 s on 32 vCPUs (AMD EPYC).", "Together these used 5.3 vCPU-hours."]}}